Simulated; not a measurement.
{"fragment": "Cl", "formula": "Cl", "face": "Ru(0001)", "about": "Part of a network of reactions for the thermal atomic layer deposition of Ru on itself. The slab was cut from the crystal at rev-vdW-DF2's lattice (a = 2.711, c = 4.276 Å), and is 6.4 Å thick, with its lowest 50% of atoms held. In rev-vdW-DF2's tests of this slab with Cl, CO and an adatom, a finer k-mesh than the energies' moved an energy of adsorption by up to 0.01 eV (0.5%), a wider cell (where the site was the same) by 0.01 eV (0.6%), and more held layers by 0.07 eV (3.3%), where the percentages are of those energies' mean size.", "method": "Plane-wave PAW DFT. rev-vdW-DF2 made the structures and vibrations, from starts that learned potentials proposed, and r²SCAN+rVV10, optB88-vdW and RPBE are single points on those structures. optB88-vdW is close kin to rev-vdW-DF2, so their agreement shows little, and RPBE has no dispersion, so it binds large fragments too weakly. A star marks what is adsorbed. Each fragment is alone in its cell on a clean face, where a film that grows is crowded and rough. Energies are electronic, with no zero-point energy unless they say so. The slab is Ru64, with its lowest 32 atoms held, in a cell of 1.02 nm² by 22.5 Å, with a dipole correction. Its k-mesh is 2×2 shifted for structures and 3×3 shifted for energies, which are extrapolated from a Gaussian smearing of 0.2 eV. Each energy had a search for lower electronic states. rev-vdW-DF2's also tested for a magnet, and the other methods have spin only where it found one. Free molecules and solids were relaxed in rev-vdW-DF2 too, in cells and meshes of their own, and each method has one cutoff for them and the slab. Atoms count as bonded within 1.22 times the sum of their covalent radii plus 0.1 Å, and hollows of different stacking aren't told apart. Wavenumbers are with the slab held still, so by the reduced mass the stretch of a bond to one of its atoms is too low, by up to about half where that atom is much the lighter.", "search": "The learned potential PET-MAD relaxed 32 starts, which were made by docking it at random sites. Another learned potential relaxed 48 more starts. DFT relaxed 3 of the proposed structures.", "known_errors": ["Against 9 binding energies of H, O and small molecules on Ru, Rh and Ir, derived from measurements, the mean absolute error was 0.33 eV (29% of the mean size) in rev-vdW-DF2, 0.49 (43%) in r²SCAN+rVV10, 0.33 (29%) in optB88-vdW and 0.29 (25%) in RPBE. In rev-vdW-DF2, all of them were too strong. RPBE's error is mostly that of NH₃ and two alkanes, which it binds too weakly or not at all. In rev-vdW-DF2, 7 differences between them of over 0.2 eV (0.61 on average) were 25% off, and 100% had the right sign. So rev-vdW-DF2 missed our pass mark (0.2 eV and 25%, with differences under 50% off and 85% right in sign). Trends between faces are barely tested. No measured case had a halogen, a precursor or a large ligand, or was on Mo or a compound.", "A random 75 early fragments were searched again, about three times as hard and from another seed. In rev-vdW-DF2 that found a state over 0.1 eV lower (3% of a mean formation energy) in 6 of them, by at most 0.8 eV. The larger ones among them had had about 50 to 65 starts on PET-MAD, where later ones have 112."], "adsorption_energy_eV": {"reaction": "Cl(g) → Cl*", "unpaired_electrons_in_the_gas": 1, "rev-vdW-DF2": -4.03, "r²SCAN+rVV10": -4.2, "optB88-vdW": -3.94, "RPBE": -3.39, "range": "0.81 eV, 21% of their mean size (0.26 eV without RPBE)", "signs": "agree"}, "formation_energy_eV": {"reaction": "HCl(g) → Cl* + 0.5 H2(g)", "rev-vdW-DF2": -1.75, "r²SCAN+rVV10": -1.93, "optB88-vdW": -1.73, "RPBE": -1.19, "range": "0.74 eV, 45% of their mean size (0.20 eV without RPBE)", "signs": "agree"}, "desorption": {"about": "Whole, by detailed balance with an ideal gas, assuming that every collision sticks with no barrier, on 15 sites a nm². It may react sooner. The adsorbate's atoms vibrate harmonically on a rigid slab, with imaginary modes and those under 50 cm⁻¹ raised to that, which understates the entropy of what is loosely bound.", "°C": [200, 300, 400], "rev-vdW-DF2_zero_point_change_on_adsorbing_eV": 0.03, "free_energy_of_adsorption_at_10_Pa_eV": {"rev-vdW-DF2": [-3.01, -2.8, -2.59], "r²SCAN+rVV10": [-3.18, -2.97, -2.76], "optB88-vdW": [-2.92, -2.71, -2.5], "RPBE": [-2.38, -2.17, -1.96]}, "log10_rate_constant_per_s": {"rev-vdW-DF2": [-27.9, -20.5, -15.3], "r²SCAN+rVV10": [-29.8, -22.0, -16.6], "optB88-vdW": [-26.9, -19.7, -14.6], "RPBE": [-21.2, -15.0, -10.6], "range": [8.6, 7.0, 6.0], "range_without_RPBE": [2.9, 2.3, 2.0]}}, "in_rev-vdW-DF2": {"bonded": "Cl to 3 Ru", "bonds_to_the_slab_Å": {"Cl1–Ru(s)": [2.47, 2.48, 2.48]}, "bader_charge_e": -0.44, "work_function_eV": {"clean": 5.3, "with_it": 5.22}, "d_band_centre_of_the_bonded_atoms_when_clean_eV": -1.46, "largest_move_of_a_slab_atom_Å": 0.04, "wavenumbers_cm-1": "133 135 249", "poses_and_their_eV_above_it_on_the_structures_mesh": [["Cl to 3 Ru", 0.0], ["Cl to 3 Ru", 0.06]], "structure_Å": "Cl1 0.00 0.00 1.92; Ru(s) -1.35 0.78 0.01; Ru(s) 0.01 -1.57 0.01; Ru(s) 1.36 0.78 0.01"}, "run_times": ["a search for a fragment's poses with the learned potential PET-MAD (65 atoms): 48 s on 16 vCPUs (AMD EPYC).", "relaxations with a learned potential, and not DFT (65 atoms): 4 s on one shared H100.", "rev-vdW-DF2 relaxation of a slab, 4 runs (64 to 65 atoms): 29 to 63 s each on 16 vCPUs (AMD EPYC, Intel Xeon).", "rev-vdW-DF2 single point on a slab, with a search for lower electronic states, 3 runs (64 to 65 atoms): 16 to 310 s each on 16 vCPUs (AMD EPYC).", "r²SCAN+rVV10 single point on a slab, with a search for lower electronic states, 2 runs (64 to 65 atoms): 130 to 157 s each on 16 vCPUs (AMD EPYC).", "optB88-vdW single point on a slab, with a search for lower electronic states, 2 runs (64 to 65 atoms): 32 to 49 s each on 16 vCPUs (AMD EPYC).", "RPBE single point on a slab, with a search for lower electronic states, 2 runs (64 to 65 atoms): 24 to 31 s each on 16 vCPUs (AMD EPYC).", "rev-vdW-DF2 force constants of an adsorbate by finite differences in the DFT code (65 atoms): 81 s on 16 vCPUs (AMD EPYC)."]}